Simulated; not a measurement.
{"material": "amorphous Si₂₅Sb₇Te₆₈", "family": "selector and phase-change alloys", "design": {"base": "Te", "second": "Sb", "second_percent": 7, "third": "Si", "third_percent": 25, "fourth": null, "fourth_percent": 0}, "nominal_atomic_percent": {"Sb": 7.0, "Si": 25.0, "Te": 68.0}, "method": "One cell of this glass, which learned potentials quenched from the melt and DFT then relaxed. One cell's values scatter about the glass's. The melts were cooled under a load, which was chosen to bring six trial glasses near their measured densities. So fast a quench leaves more disorder than a real glass has, and the composition may really crystallise or unmix. VASP then calculated the cells in r²SCAN+rVV10 at one k-point, without spin. A cell counts as relaxed if no force is over 0.15 eV/Å. A learned potential proposes how the ions follow a strain or a field, and directions in which it slides are pinned. That can leave one cell's modulus a fifth too high. The moduli are Voigt's averages, an upper bound. Neighbours are counted within 0.4 Å of the sum of their covalent radii but not across four-membered rings, and their means are over the atoms. The mean bond length averages each kind of bond's median. The formation energy is from the elements' crystals and molecules, whose runs had their own cutoff and k-meshes, with no correction. The electrons' responses are plain r²SCAN's. The spectrum is of independent electrons on a finer mesh, with the empty bands raised by HSE06's shift. Tauc's line is fitted where α is 100,000 to 400,000 per cm. The index is at 1550 nm, from that spectrum alone. The index leaves out the defects' absorption, below the Tauc gap or under 0.25 eV in r²SCAN. A nearly gapless cell's index can be a fifth from the others'.", "check_against_measurements": {"summary": "Against measurements on chalcogenide films and glasses, this method's mean error, and its root-mean-square error in a change, were: density 3% low and 4% (32 cases, and 1 with no value); Young's modulus 14% low and 20% (32 cases); index 7% high and 11% (18 cases); dielectric constant κ 4% high and 24% (8 cases, and 2 with no value); Tauc gap 22% low and 29% (27 cases). Over amorphous materials of all sorts, they were 1% high and 2% for 50 bond lengths, and 1% high and 13% for 53 coordination numbers. Between like materials the Tauc gap did no better than predicting no change. There were too few cases to judge dielectric constant κ. No formation energy or thermal conductivity was compared.", "properties": {"density": {"bar": "met", "least_change_taken_as_resolved": "10%"}, "Young's modulus": {"bar": "missed, with an error in a change of 20%, against a bar of 13% and 44% for predicting no change", "least_change_taken_as_resolved": "22%"}, "refractive index": {"bar": "missed, with an error in a change of 11%, against a bar of 3.5% and 22% for predicting no change", "least_change_taken_as_resolved": "13%"}, "mean bond length": {"bar": "missed, with an error in a change of 2.7% among films, against a bar of 2% and 22% for predicting no change", "least_change_taken_as_resolved": "4%"}, "mean coordination number": {"bar": "missed, with an error in a change of 13% (15% among films), against a bar of 10% and 69% for predicting no change", "least_change_taken_as_resolved": "17%"}}, "failed": {"Tauc gap, between like materials": "an error in a change of 29%, against a bar of 9% and 24% for predicting no change"}}, "atoms_in_the_cell": {"Sb": 8, "Si": 25, "Te": 69}, "density_g_per_cm3": 4.789, "youngs_modulus_gpa": 18.445, "mean_coordination": 2.627, "mean_bond_length_angstrom": 2.614, "formation_energy_ev_per_atom": 0.009, "static_dielectric_constant": 13.317, "refractive_index": 3.23, "tauc_gap_ev": 1.139, "bulk_modulus_gpa": 14.139, "shear_modulus_gpa": 7.19, "electronic_dielectric_constant": 9.603, "hse06_gap_between_levels_at_gamma_ev": 0.996, "failures": [], "structure_from_the_learned_potential": {"cubic_cell_side_angstrom": 15.372, "positions_angstrom": {"Sb": [[8.268, 5.41, 5.181], [7.334, 6.149, 11.826], [1.656, 9.967, 9.923], [7.029, 7.958, 5.892], [1.663, 3.687, 10.73], [2.724, 3.476, 5.317], [4.595, 15.038, 6.141], [11.277, 5.281, 1.497]], "Si": [[13.066, 8.625, 9.92], [8.555, 15.107, 14.427], [1.33, 5.801, 7.634], [11.677, 9.45, 13.252], [2.847, 11.824, 2.221], [14.721, 10.96, 2.648], [12.086, 15.311, 9.942], [15.081, 3.511, 2.579], [1.883, 1.103, 4.455], [3.201, 7.977, 6.519], [11.73, 12.642, 4.432], [6.468, 2.514, 12.98], [4.785, 7.501, 14.883], [10.426, 12.445, 14.756], [2.405, 10.456, 0.396], [5.13, 9.838, 12.862], [10.06, 13.545, 7.646], [14.601, 3.493, 0.22], [0.234, 0.028, 11.063], [11.305, 8.63, 0.009], [8.744, 0.069, 8.016], [8.131, 11.392, 4.837], [9.466, 7.056, 9.172], [14.424, 1.423, 12.473], [6.439, 2.71, 6.358]], "Te": [[13.615, 5.072, 3.994], [3.428, 11.496, 13.74], [12.452, 10.632, 5.698], [7.909, 4.213, 7.682], [14.911, 1.187, 3.515], [9.232, 3.093, 2.023], [13.176, 6.551, 8.478], [13.41, 7.468, 0.74], [5.226, 5.31, 0.682], [12.382, 11.873, 13.249], [5.833, 3.818, 10.927], [7.804, 0.65, 5.742], [9.34, 13.135, 3.524], [14.371, 0.017, 8.855], [9.998, 5.378, 10.921], [8.419, 9.153, 3.738], [3.536, 0.45, 2.628], [2.814, 8.057, 0.999], [10.969, 13.043, 9.929], [7.053, 7.66, 9.383], [9.503, 6.88, 15.315], [6.662, 0.417, 0.573], [2.552, 0.942, 10.771], [1.438, 10.884, 4.107], [6.65, 9.216, 14.843], [8.803, 11.386, 7.262], [10.562, 9.379, 9.701], [5.902, 3.82, 4.193], [11.96, 3.379, 5.415], [11.148, 1.72, 3.41], [12.18, 0.284, 12.445], [13.197, 9.082, 3.462], [1.895, 14.004, 1.357], [3.811, 6.057, 8.087], [10.42, 10.67, 1.23], [0.483, 3.498, 7.19], [7.338, 4.196, 14.679], [1.928, 4.581, 2.733], [6.046, 10.905, 10.92], [4.894, 0.736, 13.823], [15.293, 10.916, 0.177], [4.129, 7.497, 12.441], [5.343, 11.68, 2.26], [0.063, 1.248, 14.78], [4.599, 7.946, 4.459], [3.265, 10.26, 7.603], [13.447, 13.173, 2.667], [7.0, 15.118, 9.82], [8.806, 1.58, 12.642], [10.689, 14.783, 0.39], [13.446, 7.933, 12.318], [10.543, 1.682, 8.807], [12.19, 3.465, 14.94], [10.453, 7.108, 6.881], [8.298, 12.795, 13.431], [5.383, 13.431, 8.359], [1.751, 14.693, 6.221], [0.505, 5.457, 14.529], [2.336, 12.731, 10.235], [14.344, 10.636, 9.121], [0.398, 13.167, 12.168], [5.664, 11.986, 4.998], [9.351, 9.364, 12.22], [11.909, 14.461, 6.167], [2.601, 4.132, 13.396], [4.403, 2.064, 7.679], [0.403, 6.676, 9.804], [14.287, 3.617, 11.32], [0.854, 7.442, 5.805]]}}, "structure_relaxed_by_dft": {"cubic_cell_side_angstrom": 15.374, "positions_angstrom": {"Sb": [[8.287, 5.496, 5.157], [7.26, 5.964, 12.117], [1.612, 9.941, 9.786], [6.969, 8.037, 5.841], [1.872, 3.77, 10.963], [2.596, 3.487, 5.272], [4.632, 15.155, 6.132], [11.155, 5.165, 1.533]], "Si": [[13.023, 8.612, 9.96], [8.524, 15.084, 14.366], [1.206, 5.845, 7.624], [11.738, 9.401, 13.362], [2.97, 11.854, 2.074], [14.77, 10.97, 2.511], [12.184, 0.028, 9.938], [14.923, 3.513, 2.631], [1.837, 1.093, 4.424], [3.144, 8.011, 6.42], [11.836, 12.718, 4.386], [6.362, 2.38, 12.872], [4.746, 7.355, 15.015], [10.425, 12.402, 14.695], [2.504, 10.427, 0.293], [5.065, 9.464, 12.8], [10.166, 13.632, 7.575], [14.446, 3.495, 0.27], [0.331, 0.068, 11.107], [11.337, 8.583, 0.105], [8.832, 0.136, 7.998], [8.19, 11.516, 4.875], [9.409, 7.246, 9.356], [14.511, 1.451, 12.522], [6.406, 2.889, 6.517]], "Te": [[13.512, 5.053, 4.13], [3.362, 11.255, 13.4], [12.743, 10.777, 5.655], [7.895, 4.497, 7.786], [14.874, 1.128, 3.464], [9.148, 3.126, 2.18], [12.951, 6.61, 8.418], [13.447, 7.425, 0.819], [5.409, 5.267, 0.871], [12.413, 11.828, 13.229], [5.83, 3.795, 10.85], [7.886, 0.932, 5.792], [9.395, 13.264, 3.588], [14.486, 0.013, 8.875], [9.91, 5.447, 11.025], [8.437, 9.249, 3.784], [3.586, 0.539, 2.63], [2.744, 8.024, 1.017], [11.021, 13.169, 9.898], [6.803, 7.613, 9.521], [9.431, 6.901, 0.083], [6.608, 0.378, 0.488], [2.647, 1.024, 10.819], [1.516, 10.927, 3.933], [6.554, 9.141, 14.836], [9.021, 11.402, 7.24], [10.462, 9.541, 9.927], [5.877, 4.023, 4.355], [11.937, 3.222, 5.494], [11.214, 1.732, 3.312], [12.243, 0.351, 12.439], [13.283, 9.105, 3.43], [2.107, 14.074, 1.199], [3.697, 6.112, 8.025], [10.277, 10.655, 1.167], [0.457, 3.501, 7.195], [7.322, 4.009, 14.61], [1.809, 4.55, 2.726], [6.162, 10.182, 10.626], [4.821, 0.565, 13.727], [0.02, 10.9, 0.038], [4.028, 7.139, 12.569], [5.447, 11.595, 2.281], [15.333, 1.235, 14.9], [4.574, 7.977, 4.369], [3.188, 10.318, 7.449], [13.424, 13.152, 2.462], [7.07, 15.089, 9.783], [8.758, 1.546, 12.562], [10.663, 14.748, 0.307], [13.388, 7.821, 12.349], [10.654, 1.743, 8.777], [12.087, 3.568, 14.799], [10.311, 7.291, 7.024], [8.296, 12.778, 13.345], [5.549, 13.409, 8.217], [1.815, 14.68, 6.209], [0.395, 5.435, 14.602], [2.4, 12.658, 10.131], [14.279, 10.658, 9.183], [0.582, 13.181, 12.155], [5.714, 12.151, 4.992], [9.358, 9.289, 12.486], [12.065, 14.541, 6.126], [2.608, 4.054, 13.716], [4.408, 2.099, 7.794], [0.21, 6.678, 9.779], [14.459, 3.648, 11.324], [0.785, 7.453, 5.734]]}}, "run_times": ["melt and quench on a learned NEP in LAMMPS, and an anneal on PET-MAD-S 1.6, 6 runs (98 to 102 atoms): 596 to 817 s each on 4 vCPUs (AMD EPYC, Intel Xeon).", "r²SCAN+rVV10 relaxation in VASP, 6 runs (98 to 102 atoms): 779 to 1,560 s each on 16 vCPUs (AMD EPYC, Intel Xeon).", "r²SCAN response to a field in VASP, 4 runs (98 to 102 atoms): 1,437 to 4,308 s each on 16 vCPUs (AMD EPYC, Intel Xeon).", "r²SCAN+rVV10 force constants in VASP, 4 runs (98 to 102 atoms): 568 to 947 s each on 16 vCPUs (AMD EPYC, Intel Xeon).", "r²SCAN+rVV10 elastic constants in VASP, 6 runs (98 to 102 atoms): 904 to 3,047 s each on 16 vCPUs (AMD EPYC, Intel Xeon).", "HSE06 levels in VASP, 4 runs (98 to 102 atoms): 179 to 633 s each on 16 vCPUs (AMD EPYC, Intel Xeon).", "r²SCAN optical spectrum in VASP, 4 runs (98 to 102 atoms): 420 to 823 s each on 16 vCPUs (AMD EPYC, Intel Xeon)."]}